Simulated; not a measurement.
{"material": "amorphous P₁₃Te₇₈Se₉", "family": "infrared chalcogenide glasses", "design": {"base": "Te", "second": "P", "second_percent": 13, "third": "Se", "third_percent": 9, "fourth": null, "fourth_percent": 0}, "nominal_atomic_percent": {"P": 13.0, "Se": 9.0, "Te": 78.0}, "method": "One cell of this glass, which learned potentials quenched from the melt and DFT then relaxed. One cell's values scatter about the glass's. The melts were cooled under a load, which was chosen to bring six trial glasses near their measured densities. So fast a quench leaves more disorder than a real glass has, and the composition may really crystallise or unmix. VASP then calculated the cells in r²SCAN+rVV10 at one k-point, without spin. A cell counts as relaxed if no force is over 0.15 eV/Å. A learned potential proposes how the ions follow a strain or a field, and directions in which it slides are pinned. That can leave one cell's modulus a fifth too high. The moduli are Voigt's averages, an upper bound. Neighbours are counted within 0.4 Å of the sum of their covalent radii but not across four-membered rings, and their means are over the atoms. The mean bond length averages each kind of bond's median. The formation energy is from the elements' crystals and molecules, whose runs had their own cutoff and k-meshes, with no correction. The electrons' responses are plain r²SCAN's. The spectrum is of independent electrons on a finer mesh, with the empty bands raised by HSE06's shift. Tauc's line is fitted where α is 100,000 to 400,000 per cm. The index is at 1550 nm, from that spectrum alone. The index leaves out the defects' absorption, below the Tauc gap or under 0.25 eV in r²SCAN. A nearly gapless cell's index can be a fifth from the others'.", "check_against_measurements": {"summary": "Against measurements on chalcogenide films and glasses, this method's mean error, and its root-mean-square error in a change, were: density 3% low and 4% (32 cases, and 1 with no value); Young's modulus 14% low and 20% (32 cases); index 7% high and 11% (18 cases); dielectric constant κ 4% high and 24% (8 cases, and 2 with no value); Tauc gap 22% low and 29% (27 cases). Over amorphous materials of all sorts, they were 1% high and 2% for 50 bond lengths, and 1% high and 13% for 53 coordination numbers. Between like materials the Tauc gap did no better than predicting no change. There were too few cases to judge dielectric constant κ. No formation energy or thermal conductivity was compared.", "properties": {"density": {"bar": "met", "least_change_taken_as_resolved": "10%"}, "Young's modulus": {"bar": "missed, with an error in a change of 20%, against a bar of 13% and 44% for predicting no change", "least_change_taken_as_resolved": "22%"}, "refractive index": {"bar": "missed, with an error in a change of 11%, against a bar of 3.5% and 22% for predicting no change", "least_change_taken_as_resolved": "13%"}, "mean bond length": {"bar": "missed, with an error in a change of 2.7% among films, against a bar of 2% and 22% for predicting no change", "least_change_taken_as_resolved": "4%"}, "mean coordination number": {"bar": "missed, with an error in a change of 13% (15% among films), against a bar of 10% and 69% for predicting no change", "least_change_taken_as_resolved": "17%"}}, "failed": {"Tauc gap, between like materials": "an error in a change of 29%, against a bar of 9% and 24% for predicting no change"}}, "atoms_in_the_cell": {"P": 14, "Se": 9, "Te": 80}, "density_g_per_cm3": 5.281, "youngs_modulus_gpa": 20.318, "mean_coordination": 2.311, "mean_bond_length_angstrom": 2.698, "formation_energy_ev_per_atom": 0.122, "bulk_modulus_gpa": 15.909, "shear_modulus_gpa": 7.892, "failures": [], "structure_from_the_learned_potential": {"cubic_cell_side_angstrom": 15.13, "positions_angstrom": {"P": [[4.626, 13.593, 6.959], [7.412, 0.527, 6.316], [14.15, 6.647, 4.606], [6.054, 0.847, 4.554], [4.255, 1.938, 7.264], [6.671, 13.566, 6.139], [1.531, 4.999, 6.055], [3.684, 5.527, 6.341], [6.271, 1.404, 8.044], [0.569, 0.643, 11.987], [0.534, 7.498, 7.742], [0.971, 7.116, 5.57], [4.204, 0.273, 5.786], [0.786, 5.302, 8.162]], "Se": [[4.698, 3.547, 5.69], [0.182, 5.189, 3.137], [6.353, 13.811, 3.884], [7.969, 12.022, 6.869], [15.042, 14.642, 10.101], [3.868, 5.655, 8.586], [5.526, 14.589, 8.976], [2.39, 0.012, 4.651], [10.357, 10.904, 0.59]], "Te": [[4.51, 5.496, 12.085], [7.685, 8.415, 8.652], [10.144, 0.17, 13.947], [4.05, 12.629, 1.008], [11.613, 5.045, 12.221], [3.077, 10.656, 4.404], [13.584, 0.313, 13.357], [11.867, 12.041, 3.918], [13.986, 8.772, 3.248], [13.465, 13.043, 7.516], [14.474, 0.505, 3.013], [5.209, 14.307, 14.163], [3.582, 1.671, 2.272], [3.368, 12.835, 11.101], [1.631, 9.603, 0.507], [7.294, 5.619, 11.254], [4.611, 2.748, 12.608], [9.541, 2.893, 14.573], [10.608, 11.632, 13.287], [14.715, 5.887, 0.75], [1.949, 3.56, 13.605], [0.885, 8.863, 11.11], [6.988, 14.941, 11.529], [9.414, 9.358, 10.642], [12.958, 9.108, 8.454], [5.234, 11.199, 9.925], [14.091, 5.987, 11.585], [7.591, 2.932, 11.94], [0.503, 3.076, 11.276], [2.897, 7.453, 14.337], [7.085, 11.391, 13.673], [11.105, 6.138, 2.93], [11.472, 14.139, 10.385], [11.413, 2.959, 1.573], [13.635, 3.439, 14.895], [9.729, 14.852, 8.36], [13.459, 4.894, 7.638], [10.234, 14.929, 3.774], [7.581, 5.099, 6.232], [11.732, 0.775, 5.997], [6.955, 8.497, 4.107], [10.213, 5.542, 9.869], [2.013, 0.291, 8.813], [13.771, 8.768, 12.755], [8.776, 14.06, 0.934], [4.946, 5.56, 2.901], [12.957, 11.822, 1.242], [0.494, 1.467, 6.741], [9.805, 2.732, 9.133], [6.661, 0.721, 0.81], [1.675, 10.804, 7.113], [1.294, 13.837, 14.759], [5.593, 10.411, 5.681], [7.772, 12.352, 10.894], [9.193, 8.181, 0.05], [4.066, 8.887, 12.241], [10.999, 11.009, 9.043], [11.789, 1.599, 11.517], [0.548, 12.66, 2.062], [6.753, 8.739, 13.01], [7.904, 5.645, 0.01], [0.872, 1.984, 1.224], [2.915, 8.247, 8.142], [1.931, 8.422, 3.05], [13.425, 11.695, 13.154], [1.533, 11.617, 12.955], [11.712, 7.054, 0.35], [9.614, 2.953, 6.166], [6.435, 11.188, 1.449], [10.152, 6.113, 6.196], [9.492, 8.823, 6.475], [5.41, 8.546, 1.798], [7.83, 5.474, 2.802], [14.296, 11.594, 5.307], [13.709, 2.311, 8.617], [8.951, 2.251, 3.264], [14.778, 11.033, 9.314], [4.537, 3.821, 0.749], [11.098, 8.929, 3.677], [13.405, 2.629, 4.526]]}}, "structure_relaxed_by_dft": {"cubic_cell_side_angstrom": 15.283, "positions_angstrom": {"P": [[4.63, 13.713, 7.292], [7.529, 0.299, 6.508], [14.334, 6.759, 4.657], [6.138, 0.654, 4.793], [4.431, 1.969, 7.412], [6.663, 13.518, 6.395], [1.595, 4.974, 6.019], [3.775, 5.497, 6.316], [6.425, 1.345, 8.18], [0.605, 0.857, 12.182], [0.652, 7.464, 7.749], [1.057, 7.111, 5.575], [4.267, 0.234, 6.024], [0.869, 5.265, 8.125]], "Se": [[4.86, 3.502, 5.761], [0.124, 5.208, 3.208], [6.388, 13.763, 4.133], [7.872, 11.869, 7.058], [0.102, 14.783, 10.444], [3.966, 5.634, 8.576], [5.549, 14.757, 9.154], [2.448, 15.254, 4.91], [10.408, 11.111, 0.615]], "Te": [[4.577, 5.61, 12.074], [8.111, 8.262, 8.799], [10.247, 0.255, 13.987], [4.238, 12.684, 0.518], [11.724, 4.941, 12.545], [3.207, 10.565, 4.358], [13.784, 0.383, 13.478], [11.984, 12.331, 3.914], [14.237, 8.883, 3.275], [13.809, 13.314, 7.39], [14.622, 0.476, 3.144], [4.899, 15.244, 14.75], [3.637, 1.755, 2.398], [3.058, 12.676, 10.869], [1.835, 9.905, 0.565], [7.342, 5.579, 11.461], [4.405, 2.801, 12.34], [9.642, 2.928, 14.705], [10.65, 11.929, 13.487], [14.89, 5.984, 0.822], [1.918, 3.722, 13.712], [0.746, 8.984, 11.212], [6.468, 14.981, 12.482], [9.401, 9.948, 10.475], [12.98, 9.385, 8.283], [5.152, 11.123, 9.925], [14.113, 5.923, 11.722], [7.309, 2.695, 11.975], [0.577, 3.279, 11.304], [2.867, 7.679, 14.489], [7.28, 11.73, 13.671], [11.177, 6.26, 2.933], [11.671, 14.094, 10.394], [11.544, 3.126, 1.483], [13.85, 3.56, 15.12], [9.808, 14.756, 8.447], [13.682, 4.972, 7.693], [10.426, 15.072, 3.789], [7.61, 5.272, 6.224], [11.695, 0.858, 6.072], [6.994, 8.625, 4.138], [10.326, 5.154, 10.134], [1.996, 0.48, 8.99], [13.911, 8.829, 13.056], [8.832, 14.312, 0.944], [4.942, 5.759, 2.746], [13.015, 12.025, 1.262], [0.356, 1.415, 6.869], [9.58, 2.475, 9.669], [6.892, 0.903, 1.345], [1.77, 10.711, 6.857], [1.445, 13.89, 14.895], [5.548, 10.366, 5.926], [7.682, 12.205, 10.734], [9.309, 8.308, 0.026], [4.215, 8.972, 12.439], [11.518, 11.762, 8.126], [11.857, 1.425, 11.601], [0.547, 12.845, 2.019], [6.856, 9.015, 13.34], [7.97, 5.807, 15.193], [0.913, 1.945, 1.442], [3.079, 8.146, 8.099], [1.979, 8.381, 2.963], [13.463, 11.682, 13.331], [1.542, 11.631, 12.976], [11.828, 7.218, 0.325], [9.347, 2.921, 6.15], [6.859, 11.6, 1.377], [10.292, 6.031, 6.212], [9.943, 8.793, 6.512], [5.647, 9.089, 1.791], [7.82, 5.671, 2.744], [14.508, 11.669, 5.259], [13.748, 2.413, 8.765], [9.014, 2.364, 3.353], [15.072, 10.949, 9.396], [4.506, 3.862, 0.784], [11.32, 8.983, 3.682], [13.49, 2.627, 4.653]]}}, "run_times": ["melt and quench on a learned NEP in LAMMPS, and an anneal on PET-MAD-S 1.6, 6 runs (97 to 103 atoms): 1,034 to 1,278 s each on 4 vCPUs (AMD EPYC).", "r²SCAN+rVV10 relaxation in VASP, 6 runs (97 to 103 atoms): 1,816 to 3,158 s each on 16 vCPUs (AMD EPYC, Intel Xeon).", "a step, with no result, 4 runs: 68 to 190 s each on 16 vCPUs (AMD EPYC, Intel Xeon).", "r²SCAN+rVV10 elastic constants in VASP, with no result, 2 runs: 386 to 441 s each on 16 vCPUs (AMD EPYC).", "HSE06 levels in VASP, 4 runs (97 to 103 atoms): 218 to 289 s each on 16 vCPUs (AMD EPYC, Intel Xeon).", "r²SCAN optical spectrum in VASP, 4 runs (97 to 103 atoms): 473 to 1,149 s each on 16 vCPUs (AMD EPYC, Intel Xeon).", "r²SCAN+rVV10 elastic constants in VASP, 4 runs (97 to 103 atoms): 1,872 to 2,419 s each on 16 vCPUs (AMD EPYC)."]}